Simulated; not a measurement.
{"reaction": "AlEt3(py) → AlEt3 + pyridine", "what": "Loss of py from triethyl(pyridine)aluminium as a neutral molecule, in the gas", "ligands": {"Et": "ethyl", "py": "pyridine"}, "about": "Each species is calculated as one uncharged molecule in vacuum, in its lowest form found, whatever its form in a real solid, liquid or vapour. Molecules are chosen to fill series, and some have never been made.", "series": ["Loss of L from AlEt3L as a neutral molecule, in the gas", "Loss of py from Al(py)Z3 as a neutral molecule, in the gas"], "method": {"program": "The DFT code, in Gaussian basis sets, with all electrons and scalar relativity (X2C).", "structures": "Shapes, conformers and spins were searched with the learned potential OrbMol-v2. The lowest few of each spin were then relaxed in PBE0-D3(BJ), which also gave the harmonic vibrations. That used x2c-TZVPPall on C and H, and the energies' basis on other atoms.", "energies": "Single points on those structures, each with a search for lower electronic states, in x2c-TZVPPall (quadruple zeta from K on) with added diffuse functions, and with no counterpoise correction. Open shells are unrestricted, and so is a singlet where that lowers it. Each species has the spin that is lowest in ωB97M-V, which is the main method. ωB97M(2) is a double hybrid.", "CCSD(T)": "On restricted Hartree–Fock orbitals, in x2c-TZVPPall, plus MP2's change on going to x2c-QZVPPall with added diffuse functions. Hf to Hg instead have cc-pwCVTZ-PP and cc-pwCVQZ-PP, with core potentials. The valence is correlated, with any shells just under it, and the rest is frozen. It isn't extrapolated to a complete basis.", "thermal_terms": "An ideal gas at 1 bar, of rigid rotors with PBE0-D3(BJ)'s unscaled harmonic vibrations. The entropy of modes under about 100 cm⁻¹ is damped by Grimme's formula. Only one conformer counts, so entropies and free energies of floppy molecules are rough. All the methods share these terms, and the spin–orbit shift.", "charges_and_bond_orders": "Intrinsic charges and spin populations come from the DFT code's own form of intrinsic atomic orbitals, and bond orders are Wiberg–Mayer indices in similar orbitals.", "spin_orbit_coupling": "Only degenerate radicals' first-order lowering is counted, from their PBE0 orbitals, or for a free atom from the DFT code's built-in PBE atom."}, "check_against_measurements": "On 25 measured binding enthalpies of neutral ligands (mostly CO on transition metals, and amines and ethers on group 13), ωB97M-V is off by a mean of 13 kJ/mol (12%), and misses the marks that were set beforehand. Its changes between like molecules are 52% off, and 23 of the 27 clear ones have the right sign. The other methods' mean errors are PBE0-D3(BJ) 14% (a miss), r²SCAN-D4 17% (a miss), ωB97M(2) 27% (a miss), CCSD(T) 9.9% on 18. CCSD(T)'s leaves out 2 cases with a free Cu atom or opposed spins, withheld by a rule made after this check showed that such values can be far off.", "check_of_the_search": "Of 139 random reactions that were searched again, with 2.5 times the effort and other random starts, 0 of 263 species and 2 of 32 saddles came out over 4 kJ/mol lower. The largest fall in a barrier was 41 kJ/mol (13%). The reaction enthalpies moved by a mean of 0.1 kJ/mol (0.04%). That leaves out 1 whose repeat hadn't ended.", "products_less_reactants": {"enthalpy_at_298_K_kJ_per_mol": {"ωB97M-V": 113.2, "PBE0-D3(BJ)": 113.7, "r²SCAN-D4": 116.3, "ωB97M(2)": 113.8, "CCSD(T)": 115.8}, "agreement": "The 5 values agree on its sign. They span 3 kJ/mol, or 3% of ωB97M-V's.", "its_parts_kJ_per_mol": {"ωB97M-V electronic energy": 120.2, "spin–orbit shift": 0.0, "PBE0-D3(BJ) zero-point energy": -7.0, "heating to 298 K": -0.1}, "PBE0-D3(BJ)_entropy_at_298_K_J_per_mol_K": 166, "ωB97M-V_Gibbs_energy_at_1_bar_kJ_per_mol": {"298 K": 64, "500 K": 29, "700 K": -5}, "D3(BJ)_dispersion's_part_of_PBE0's_value_kJ_per_mol": 22.6}, "the_broken_bond_in_PBE0-D3(BJ)": {"ligand": "py", "distances_Å": {"Al–N": 2.048}, "bond_order": 0.42, "relaxed_force_constant_N_per_m": 110, "ligand's_intrinsic_charge_e": 0.26, "ligand's_Bader_charge_e": 0.01, "electronic_energy_to_part_the_unrelaxed_fragments_kJ_per_mol": 147, "their_relaxation_afterwards_kJ_per_mol": {"the rest": -25, "the ligand": -1}}, "ceilings_on_the_rate": {"method": "A rough ceiling, as no path was searched: the equilibrium constant, times the rate at which the two products would rejoin if every collision of hard spheres 5 Å across did so, and at most kT/h. A barrier to rejoining, a change of spin or the need to line up makes the real rate lower, perhaps by powers of ten. It's the forward rate alone, in the high-pressure limit, so a small molecule at a reactor's pressure can be far slower, and a surface far faster. The rates aren't checked against measurements, and an error of 10 kJ/mol changes one 8-fold at 300 °C. The methods share their entropies, whose error can be tenfold too, and isn't in the spread.", "200 °C": {"log10_of_the_rate_per_s": {"ωB97M-V": 6.1, "PBE0-D3(BJ)": 6.0, "r²SCAN-D4": 5.7, "ωB97M(2)": 6.0, "CCSD(T)": 5.8}, "spread_across_methods_in_powers_of_ten": 0.3, "in_ωB97M-V": {"set_by": "the products' parting", "ΔH_kJ_per_mol": 111, "log10_of_the_prefactor_of_exp(−ΔH/RT)_per_s": 18.3}}, "300 °C": {"log10_of_the_rate_per_s": {"ωB97M-V": 8.2, "PBE0-D3(BJ)": 8.2, "r²SCAN-D4": 7.9, "ωB97M(2)": 8.2, "CCSD(T)": 8.0}, "spread_across_methods_in_powers_of_ten": 0.3, "in_ωB97M-V": {"set_by": "the products' parting", "ΔH_kJ_per_mol": 110, "log10_of_the_prefactor_of_exp(−ΔH/RT)_per_s": 18.2}}, "400 °C": {"log10_of_the_rate_per_s": {"ωB97M-V": 9.7, "PBE0-D3(BJ)": 9.7, "r²SCAN-D4": 9.5, "ωB97M(2)": 9.7, "CCSD(T)": 9.5}, "spread_across_methods_in_powers_of_ten": 0.2, "in_ωB97M-V": {"set_by": "the products' parting", "ΔH_kJ_per_mol": 108, "log10_of_the_prefactor_of_exp(−ΔH/RT)_per_s": 18.1}}}, "species": [{"species": "AlEt3(py)", "name": "triethyl(pyridine)aluminium", "formula": "C11H20AlN", "spin": "singlet", "starts_relaxed": {"by the learned potential": 48, "by DFT, until clearly higher": 2}, "in_PBE0-D3(BJ)": {"bonds_to_the_centre": [{"ligand": "Et", "count": 3, "distances_Å": {"Al–C": 1.989}, "bond_order": 0.77, "relaxed_force_constant_N_per_m": 202, "ligand's_intrinsic_charge_e": -0.42}, {"ligand": "py", "count": 1, "distances_Å": {"Al–N": 2.048}, "bond_order": 0.42, "relaxed_force_constant_N_per_m": 110, "ligand's_intrinsic_charge_e": 0.26}], "angles_degrees": {"C–Al–C": [116, 117], "C–Al–N": [100, 101, 102]}, "centre's_charge_e": {"intrinsic": 1.01, "Bader": 2.34}, "dipole_moment_D": 6.55, "highest_filled_level_eV": -6.06, "orbital_gap_eV": 4.0, "zero_point_energy_kJ_per_mol": 747.7, "entropy_at_298_K_J_per_mol_K": 553, "strongest_harmonic_infrared_bands_[cm⁻¹,km/mol]": [[613, 75], [650, 138], [3015, 162], [3066, 128], [3087, 141]], "atoms_Å": "Al 0.000 0.000 0.000; C -1.964 -1.848 1.235; C -1.835 -0.457 0.616; H -1.645 -2.626 0.537; H -1.336 -1.954 2.127; H -2.987 -2.093 1.541; H -2.202 0.300 1.323; H -2.512 -0.378 -0.244; C 0.241 -1.389 -2.554; C 0.884 -1.350 -1.165; H 0.704 -2.121 -3.224; H -0.822 -1.639 -2.495; H 0.307 -0.416 -3.051; H 1.956 -1.134 -1.275; H 0.829 -2.353 -0.721; C 1.845 2.244 -0.605; C 0.363 1.905 -0.442; H 2.311 1.626 -1.378; H 2.405 2.062 0.318; H 2.023 3.289 -0.881; H -0.169 2.145 -1.372; H -0.088 2.568 0.309; C 2.047 -1.044 1.900; C 2.747 -1.165 3.087; C 2.390 -0.360 4.156; C 1.345 0.538 4.001; C 0.698 0.596 2.784; N 1.042 -0.180 1.754; H 2.281 -1.646 1.032; H 3.555 -1.879 3.163; H 2.919 -0.431 5.098; H 1.033 1.185 4.809; H -0.125 1.278 2.606"}}, {"species": "AlEt3", "name": "triethylaluminium", "formula": "C6H15Al", "spin": "singlet", "starts_relaxed": {"by the learned potential": 32, "by DFT, until clearly higher": 3}, "in_PBE0-D3(BJ)": {"bonds_to_the_centre": [{"ligand": "Et", "count": 3, "distances_Å": {"Al–C": 1.967}, "bond_order": 0.82, "relaxed_force_constant_N_per_m": 216, "ligand's_intrinsic_charge_e": -0.37}], "angles_degrees": {"C–Al–C": [120]}, "centre's_charge_e": {"intrinsic": 1.12, "Bader": 2.27}, "dipole_moment_D": 0.02, "highest_filled_level_eV": -6.91, "orbital_gap_eV": 6.44, "zero_point_energy_kJ_per_mol": 506.6, "entropy_at_298_K_J_per_mol_K": 437, "strongest_harmonic_infrared_bands_[cm⁻¹,km/mol]": [[652, 193], [3007, 70], [3030, 155], [3090, 109], [3102, 104]], "atoms_Å": "Al 0.000 0.000 0.000; C 2.726 -1.173 0.277; C 1.542 -1.016 -0.677; H 3.141 -0.205 0.565; H 2.434 -1.675 1.203; H 3.542 -1.755 -0.160; H 1.177 -2.004 -0.990; H 1.870 -0.548 -1.614; C -1.163 1.589 2.236; C 0.007 0.689 1.842; H -1.109 1.916 3.279; H -2.123 1.083 2.108; H -1.203 2.491 1.620; H 0.057 -0.178 2.516; H 0.959 1.208 2.010; C -1.438 -0.164 -2.606; C -1.563 0.302 -1.155; H -1.220 -1.233 -2.669; H -2.350 0.013 -3.183; H -0.625 0.350 -3.125; H -2.421 -0.189 -0.676; H -1.816 1.369 -1.119"}}, {"species": "pyridine", "name": "pyridine", "formula": "C5H5N", "smiles": "c1ccncc1", "spin": "singlet"}], "run_times": ["search over shapes, conformers and spins, with the learned potential OrbMol-v2, 3 runs (11 to 33 atoms): 12 to 286 s each on 4 vCPUs (AMD EPYC, Intel Xeon).", "PBE0-D3(BJ) relaxations and vibrations, in the DFT code (33 atoms): 305 s on 16 vCPUs (AMD EPYC).", "single points in four functionals, with PBE0's charges and bond orders, in the DFT code (33 atoms): 175 s on 16 vCPUs (AMD EPYC).", "PBE0-D3(BJ) relaxations and vibrations, in the DFT code (22 atoms): 84 s on 8 vCPUs (AMD EPYC).", "single points in four functionals, with PBE0's charges and bond orders, in the DFT code (22 atoms): 69 s on 8 vCPUs (AMD EPYC).", "PBE0-D3(BJ) relaxations and vibrations, in the DFT code (11 atoms): 23 s on 4 vCPUs (AMD EPYC).", "single points in four functionals, with PBE0's charges and bond orders, in the DFT code (11 atoms): 44 s on 4 vCPUs (AMD EPYC).", "CCSD(T) in a triple-zeta basis, and MP2 in a quadruple-zeta one, in the DFT code (33 atoms): 52 s on one H100.", "CCSD(T) in a triple-zeta basis, and MP2 in a quadruple-zeta one, in the DFT code, 2 runs (11 to 22 atoms): 17 to 281 s each on 16 vCPUs (AMD EPYC).", "PBE0-D3(BJ) single points of the two unrelaxed fragments, in the DFT code (22 atoms): 9 s on 8 vCPUs (Intel Xeon)."]}